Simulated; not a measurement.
{"step": "MoI3* → MoI2* + I*", "face": "Mo(111)", "about": "Part of a network of reactions for the thermal atomic layer deposition of Mo on itself. The slab was cut from the crystal at rev-vdW-DF2's lattice (a = 3.149 Å), and is 9.7 Å thick, with its lowest 50% of atoms held. In rev-vdW-DF2 its surface energy is 8% above that of the lowest face that was tried, (110). In rev-vdW-DF2's tests of this slab with Cl, CO and an adatom, a finer k-mesh than the energies' moved an energy of adsorption by up to 0.03 eV (1.5%), a wider cell (where the site was the same) by 0.010 eV (0.6%), and more held layers by 0.06 eV (3.7%), where the percentages are of those energies' mean size.", "method": "Plane-wave PAW DFT in our DFT code. rev-vdW-DF2 made the structures and vibrations, from starts that learned potentials proposed, and r²SCAN+rVV10, optB88-vdW and RPBE are single points on those structures. optB88-vdW is close kin to rev-vdW-DF2, so their agreement shows little, and RPBE has no dispersion, so it binds large fragments too weakly. A star marks what is adsorbed. Each fragment is alone in its cell on a clean face, where a film that grows is crowded and rough. Energies are electronic, with no zero-point energy unless they say so. The slab is Mo84, with its lowest 42 atoms held, in a cell of 1.20 nm² by 25 Å, with a dipole correction. Its k-mesh is 2×2 shifted for structures and 3×3 shifted for energies, which are extrapolated from a Gaussian smearing of 0.2 eV. Each energy had a search for lower electronic states. rev-vdW-DF2's also tested for a magnet, and the other methods have spin only where it found one. Wavenumbers are with the slab held still, so by the reduced mass the stretch of a bond to one of its atoms is too low, by up to about half where that atom is much the lighter. Reactants and products are each at their lowest found, and apart, from runs that aren't among those timed here. Atoms count as bonded within 1.22 times the sum of their covalent radii plus 0.1 Å, and hollows of different stacking aren't told apart.", "search": "The learned potential PET-MAD began 18 scans and 40 guesses with the bonds half made, and refined the lowest, which it also tried at 24 other places. Another learned potential climbed from 32 copies of the lowest tops. DFT tried 2 of the lowest paths, and a lower one may exist. Moves between sites and conformers are taken to be faster than the step. One calculator jumped between all these structures, which is the likely cause of any warning on its trajectory's energy.", "known_errors": ["Against 15 barriers of small molecules on Ru, Rh, Ir and NiAl, derived from measurements (three are those of functionals that match molecular beams, one of them RPBE), the mean absolute error was 0.41 eV (46% of the mean size) in rev-vdW-DF2, 0.50 (55%) in r²SCAN+rVV10, 0.35 (39%) in optB88-vdW and 0.16 (18%) in RPBE. On average rev-vdW-DF2 put the 7 from the gas 0.56 eV (77%) too low, the 5 splittings on the surface 0.29 eV (31%) too low and the 3 recombinations 0.28 eV (22%) too high. In rev-vdW-DF2, 29 differences between them of over 0.2 eV (0.87 on average) were 58% off, and 86% had the right sign. So rev-vdW-DF2 missed our pass mark (0.2 eV and 25%, with differences under 50% off and 85% right in sign). RPBE met it. Trends between faces are barely tested. No measured case had a halogen, a precursor or a large ligand, or was on Mo or a silicide.", "In all 26 whole reactions that were checked against tabulated enthalpies (of metal halides, carbonyls and RuO₄), all four methods put the way from the gaseous precursor to the film too far uphill, by a mean 1.6 to 1.9 eV a molecule (47% to 57% of the mean size). Their spread doesn't show this error, and how it's shared among the steps is unknown.", "A random 162 steps were searched again on PET-MAD alone, about three times as hard and from another seed. In rev-vdW-DF2 its top was over 0.1 eV lower (about 14% of a typical barrier) in 24, and that much higher in 11. Only 10 of the lower ones were converged saddles that lead to the products, and those were at most 0.5 eV lower.", "As a test of the program alone, VASP made r²SCAN+rVV10 single points on the same structures for 1099 steps of smaller fragments without spin. Its barriers differed from our DFT code's by a mean 0.004 eV (0.6% of their mean size), and by at most 0.03."], "outcome": "The top is a saddle that was converged on DFT's forces, with a negative curvature along its mode. DFT relaxations from its two sides gave the structures before and after it. Those could stop at 0.05 eV/Å, so either may be a shelf and no true minimum.", "top_above_the_reactants_eV": {"rev-vdW-DF2": 0.34, "r²SCAN+rVV10": 0.43, "optB88-vdW": 0.32, "RPBE": 0.35, "range": "0.11 eV, 31% of their mean size (0.11 eV without RPBE)"}, "reaction_energy_eV": {"rev-vdW-DF2": 0.02, "r²SCAN+rVV10": 0.0, "optB88-vdW": -0.01, "RPBE": -0.07, "range": "0.09 eV, of values near zero (0.03 eV without RPBE)", "signs": "too near zero to tell"}, "rates": {"about": "By transition-state theory, at kT/h over the highest in free energy of the top and the two sides, with no tunnelling, diffusion or count of equivalent paths. Where two fragments meet, a constant is per site, and is to be multiplied by both coverages. The adsorbate's atoms vibrate harmonically on a rigid slab, with imaginary modes and those under 50 cm⁻¹ raised to that, which understates the entropy of what is loosely bound.", "°C": [200, 300, 400], "forward": {"rev-vdW-DF2_zero_point_change_to_the_top_eV": -0.01, "rev-vdW-DF2_prefactor_over_the_top_at_300_°C_per_s": "1.9e+12", "log10_rate_constant_per_s": {"rev-vdW-DF2": [8.7, 9.3, 9.7], "r²SCAN+rVV10": [7.7, 8.5, 9.1], "optB88-vdW": [8.9, 9.5, 9.9], "RPBE": [8.6, 9.2, 9.7], "range": [1.2, 1.0, 0.8], "range_without_RPBE": [1.2, 1.0, 0.8]}}, "backward": {"rev-vdW-DF2_zero_point_change_to_the_top_eV": 0.0, "rev-vdW-DF2_prefactor_over_the_top_at_300_°C_per_s": "1.3e+12", "log10_rate_constant_per_s": {"rev-vdW-DF2": [8.7, 9.3, 9.7], "r²SCAN+rVV10": [7.6, 8.4, 8.9], "optB88-vdW": [8.7, 9.3, 9.7], "RPBE": [7.6, 8.4, 9.0], "range": [1.1, 0.9, 0.8], "range_without_RPBE": [1.1, 0.9, 0.8]}}}, "in_rev-vdW-DF2": {"apart": {"MoI3*": "Mo to 7 Mo; I to 3 Mo (×3)", "MoI2*": "Mo to 7 Mo; I to 3 Mo (×2)", "I*": "I to 3 Mo"}, "along_the_path": {"before": {"eV_against_the_top_on_the_structures_mesh": -0.3, "parting_Mo1–I2_Å": 3.02, "bonded": "Mo to 7 Mo; I to 3 Mo (×3)"}, "top": {"eV_against_the_top_on_the_structures_mesh": 0.0, "parting_Mo1–I2_Å": 4.22, "bonded": "Mo to 7 Mo; I to 3 Mo (×3)"}, "after": {"eV_against_the_top_on_the_structures_mesh": -0.05, "parting_Mo1–I2_Å": 4.57, "bonded": "Mo to 7 Mo; I to 4 Mo; I to 3 Mo (×2)"}}, "at_the_top": {"bonds_to_the_slab_Å": {"Mo1–Mo(s)": [2.42, 2.72, 2.73, 2.75, 3.0, 3.01, 3.02], "I2–Mo(s)": [2.92, 2.93, 3.27], "I3–Mo(s)": [2.87, 2.93, 3.39], "I4–Mo(s)": [2.88, 2.94, 3.36]}, "own_bonds_Å": {"Mo1–I3": 2.94, "Mo1–I4": 2.95}, "bader_charge_e": -1.21, "bader_charges_e": {"Mo1": 0.1, "I2": -0.44, "I3": -0.44, "I4": -0.43}, "work_function_eV": {"clean": 4.27, "with_it": 4.16}, "d_band_centre_of_the_bonded_atoms_when_clean_eV": -0.15, "largest_move_of_a_slab_atom_Å": 0.17, "wavenumbers_cm-1": "36i 41 48 49 52 75 85 102 107 126 157 207", "structure_Å": "Mo1 0.00 0.00 0.86; I2 3.75 1.62 1.90; I3 -2.40 1.12 2.15; I4 1.44 -2.23 2.14; Mo(s) 0.05 0.03 -1.56; Mo(s) -2.54 0.54 -0.66; Mo(s) 0.89 -2.42 -0.67; Mo(s) 1.72 1.97 -0.64; Mo(s) -0.81 2.50 0.11; Mo(s) 2.62 -0.42 0.15; Mo(s) -1.71 -1.96 0.07; Mo(s) 3.42 3.87 0.05; Mo(s) -5.07 1.03 0.07; Mo(s) 1.70 -4.84 0.05"}}, "run_times": ["a search for a fragment's poses with the learned potential PET-MAD (88 atoms): 820 s on 16 vCPUs (Intel Xeon).", "a search for a step's saddles with the learned potential PET-MAD (88 atoms): 393 s on 16 vCPUs (AMD EPYC).", "rev-vdW-DF2 search for a saddle and its ends in our DFT code, with the learned potential PET-MAD choosing the steps (88 atoms): 701 s on 16 vCPUs (AMD EPYC).", "rev-vdW-DF2 relaxation of a slab in our DFT code (84 atoms): 71 s on 16 vCPUs (Intel Xeon).", "rev-vdW-DF2 single point on a slab in our DFT code, with a search for lower electronic states, 3 runs (84 to 88 atoms): 55 to 1,712 s each on 16 vCPUs (AMD EPYC, Intel Xeon).", "r²SCAN+rVV10 single point on a slab in our DFT code, with a search for lower electronic states, 2 runs (84 to 88 atoms): 183 to 366 s each on 16 vCPUs (AMD EPYC).", "optB88-vdW single point on a slab in our DFT code, with a search for lower electronic states, 2 runs (84 to 88 atoms): 81 to 143 s each on 16 vCPUs (Intel Xeon).", "RPBE single point on a slab in our DFT code, with a search for lower electronic states, 2 runs (84 to 88 atoms): 168 to 280 s each on 16 vCPUs (Intel Xeon).", "searches for saddles and their ends with a learned potential, and not DFT (88 atoms): 30 s on one shared H100.", "rev-vdW-DF2 force constants of an adsorbate by finite differences in our DFT code (88 atoms): 1,681 s on 16 vCPUs (Intel Xeon)."]}